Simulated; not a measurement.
{"series": "on amorphous SiO₂ with 4.1 OH per nm²: first SiH₂L₂ binds at O–H and loses L as HL; and in this step H₂O replaces the grafted group's L with OH, releasing HL", "what_changes": "the ligand L", "about": "These values are gathered from the members' own records, and the series may have further members that aren't given here. A pair of members is compared in the methods that have both. The methods disagree on it if two put it in opposite orders, each by more than any stated margin, and it's otherwise too close to tell if one is within that margin. Signs are counted likewise. A percentage is null where the mean size is within the margin. Agreement between methods doesn't show that they're right.", "quantities": [{"quantity": "the barrier from the lowest earlier minimum on the surface to the saddle, in eV", "methods_and_checks": [{"for": ["I", "NHtBu"], "about": "Plane-wave PAW DFT on slabs in the DFT code, with no zero-point terms. A learned potential proposed the structures, r²SCAN+rVV10 converged them, and any other method is a single point on those. This sort of step missed our check against measurements. Against 4 measured apparent activation energies, of silanes with silica's OH and of water with Al–CH₃, with zero-point terms added, r²SCAN+rVV10 was off by 0.27 eV on average (31% of their mean size), and too low in 2. On the same structures the error was 0.26 eV (30%) in HSE06-D3(BJ), 0.28 eV (33%) in rev-vdW-DF2, 0.48 eV (56%) in RPBE. Of 5 differences over 0.3 eV between those cases, r²SCAN+rVV10 had the right sign in 3, and was off by 0.45 eV (55%) on average. One reference was measured in supercritical CO₂, and one is our slope through two measured rates. No barrier of a metal precursor, or on a nitride, was checked. As a rough test of energies, one molecule's ligand exchanges in r²SCAN+rVV10 released this share of a whole cycle's measured heat, which includes the film's condensation: 72% for Al₂O₃. RPBE has no dispersion term, so can put a state that dispersion binds, as it does a large adsorbed molecule, far too high. The methods' agreement is therefore also counted without it. A value “on a cluster” is a hybrid's on the slab, corrected to the named method on a cluster that is cut from it, and so isn't independent of that hybrid's."}, {"for": ["NEt₂"], "about": "Plane-wave PAW DFT on slabs in the DFT code, with no zero-point terms. A learned potential proposed the structures, r²SCAN+rVV10 converged them, and any other method is a single point on those. This sort of step missed our check against measurements. Against 4 measured apparent activation energies, of silanes with silica's OH and of water with Al–CH₃, with zero-point terms added, r²SCAN+rVV10 was off by 0.27 eV on average (31% of their mean size), and too low in 2. On the same structures the error was 0.26 eV (30%) in HSE06-D3(BJ), 0.28 eV (33%) in rev-vdW-DF2, 0.48 eV (56%) in RPBE. Of 5 differences over 0.3 eV between those cases, r²SCAN+rVV10 had the right sign in 3, and was off by 0.45 eV (55%) on average. One reference was measured in supercritical CO₂, and one is our slope through two measured rates. No barrier of a metal precursor, or on a nitride, was checked. As a rough test of energies, one molecule's ligand exchanges in r²SCAN+rVV10 released this share of a whole cycle's measured heat, which includes the film's condensation: 72% for Al₂O₃. RPBE has no dispersion term, so can put a state that dispersion binds, as it does a large adsorbed molecule, far too high. The methods' agreement is therefore also counted without it."}], "members": [{"member": "I", "note": "It lies at whichever site of one amorphous patch its own search chose, so a difference from another member can be that of their sites.", "r²SCAN+rVV10": 0.62, "CCSD(T) on a cluster": 0.8, "HSE06-D3(BJ)": 0.68, "rev-vdW-DF2": 0.67, "RPBE": 0.7, "ωB97M-V": 0.71}, {"member": "NEt₂", "note": "No path was found."}, {"member": "NHtBu", "note": "Its own record lists a doubt. It lies at whichever site of one amorphous patch its own search chose, so a difference from another member can be that of their sites.", "r²SCAN+rVV10": 0.25, "CCSD(T) on a cluster": 0.29, "HSE06-D3(BJ)": 0.31, "rev-vdW-DF2": 0.25, "RPBE": 0.34, "ωB97M-V": 0.27}], "agreement": {"margin": 0.03, "all methods but CCSD(T) on a cluster and RPBE": {"on_each_member's_sign": {"agree": 2, "disagree": 0}, "on_each_pair's_order": {"agree": 1, "disagree": 0}}, "all methods": {"on_each_member's_sign": {"agree": 2, "disagree": 0}, "on_each_pair's_order": {"agree": 1, "disagree": 0}}, "HSE06-D3(BJ) against r²SCAN+rVV10": {"on_each_member's_sign": {"agree": 2, "disagree": 0}, "on_each_pair's_order": {"agree": 1, "disagree": 0}, "mean_difference": 0.06, "mean_absolute_difference_as_percent_of_the_mean_size": 13.8, "mean_absolute_difference_in_changes_between_members_as_percent_of_their_mean_size": 0.0}, "rev-vdW-DF2 against r²SCAN+rVV10": {"on_each_member's_sign": {"agree": 2, "disagree": 0}, "on_each_pair's_order": {"agree": 1, "disagree": 0}, "mean_difference": 0.025, "mean_absolute_difference_as_percent_of_the_mean_size": 5.7, "mean_absolute_difference_in_changes_between_members_as_percent_of_their_mean_size": 13.5}, "ωB97M-V against r²SCAN+rVV10": {"on_each_member's_sign": {"agree": 2, "disagree": 0}, "on_each_pair's_order": {"agree": 1, "disagree": 0}, "mean_difference": 0.055, "mean_absolute_difference_as_percent_of_the_mean_size": 12.6, "mean_absolute_difference_in_changes_between_members_as_percent_of_their_mean_size": 18.9}, "CCSD(T) on a cluster against r²SCAN+rVV10": {"on_each_member's_sign": {"agree": 2, "disagree": 0}, "on_each_pair's_order": {"agree": 1, "disagree": 0}, "mean_difference": 0.11, "mean_absolute_difference_as_percent_of_the_mean_size": 25.3, "mean_absolute_difference_in_changes_between_members_as_percent_of_their_mean_size": 37.8}, "RPBE against r²SCAN+rVV10": {"on_each_member's_sign": {"agree": 2, "disagree": 0}, "on_each_pair's_order": {"agree": 1, "disagree": 0}, "mean_difference": 0.085, "mean_absolute_difference_as_percent_of_the_mean_size": 19.5, "mean_absolute_difference_in_changes_between_members_as_percent_of_their_mean_size": 2.7}}}, {"quantity": "the largest rise on the whole way from the reactants to the products, any desorption included, in eV", "methods_and_checks": [{"for": ["I", "NHtBu"], "about": "Plane-wave PAW DFT on slabs in the DFT code, with no zero-point terms. A learned potential proposed the structures, r²SCAN+rVV10 converged them, and any other method is a single point on those. This sort of step missed our check against measurements. Against 4 measured apparent activation energies, of silanes with silica's OH and of water with Al–CH₃, with zero-point terms added, r²SCAN+rVV10 was off by 0.27 eV on average (31% of their mean size), and too low in 2. On the same structures the error was 0.26 eV (30%) in HSE06-D3(BJ), 0.28 eV (33%) in rev-vdW-DF2, 0.48 eV (56%) in RPBE. Of 5 differences over 0.3 eV between those cases, r²SCAN+rVV10 had the right sign in 3, and was off by 0.45 eV (55%) on average. One reference was measured in supercritical CO₂, and one is our slope through two measured rates. No barrier of a metal precursor, or on a nitride, was checked. As a rough test of energies, one molecule's ligand exchanges in r²SCAN+rVV10 released this share of a whole cycle's measured heat, which includes the film's condensation: 72% for Al₂O₃. RPBE has no dispersion term, so can put a state that dispersion binds, as it does a large adsorbed molecule, far too high. The methods' agreement is therefore also counted without it. A value “on a cluster” is a hybrid's on the slab, corrected to the named method on a cluster that is cut from it, and so isn't independent of that hybrid's."}, {"for": ["NEt₂"], "about": "Plane-wave PAW DFT on slabs in the DFT code, with no zero-point terms. A learned potential proposed the structures, r²SCAN+rVV10 converged them, and any other method is a single point on those. This sort of step missed our check against measurements. Against 4 measured apparent activation energies, of silanes with silica's OH and of water with Al–CH₃, with zero-point terms added, r²SCAN+rVV10 was off by 0.27 eV on average (31% of their mean size), and too low in 2. On the same structures the error was 0.26 eV (30%) in HSE06-D3(BJ), 0.28 eV (33%) in rev-vdW-DF2, 0.48 eV (56%) in RPBE. Of 5 differences over 0.3 eV between those cases, r²SCAN+rVV10 had the right sign in 3, and was off by 0.45 eV (55%) on average. One reference was measured in supercritical CO₂, and one is our slope through two measured rates. No barrier of a metal precursor, or on a nitride, was checked. As a rough test of energies, one molecule's ligand exchanges in r²SCAN+rVV10 released this share of a whole cycle's measured heat, which includes the film's condensation: 72% for Al₂O₃. RPBE has no dispersion term, so can put a state that dispersion binds, as it does a large adsorbed molecule, far too high. The methods' agreement is therefore also counted without it."}], "members": [{"member": "I", "note": "It lies at whichever site of one amorphous patch its own search chose, so a difference from another member can be that of their sites.", "r²SCAN+rVV10": 0.62, "CCSD(T) on a cluster": 0.8, "HSE06-D3(BJ)": 0.68, "rev-vdW-DF2": 0.67, "RPBE": 0.7, "ωB97M-V": 0.71}, {"member": "NEt₂", "note": "No path was found."}, {"member": "NHtBu", "note": "Its own record lists a doubt. It lies at whichever site of one amorphous patch its own search chose, so a difference from another member can be that of their sites.", "r²SCAN+rVV10": 0.27, "CCSD(T) on a cluster": 0.29, "HSE06-D3(BJ)": 0.33, "rev-vdW-DF2": 0.25, "RPBE": 0.45, "ωB97M-V": 0.27}], "agreement": {"margin": 0.03, "all methods but CCSD(T) on a cluster and RPBE": {"on_each_member's_sign": {"agree": 2, "disagree": 0}, "on_each_pair's_order": {"agree": 1, "disagree": 0}}, "all methods": {"on_each_member's_sign": {"agree": 2, "disagree": 0}, "on_each_pair's_order": {"agree": 1, "disagree": 0}}, "HSE06-D3(BJ) against r²SCAN+rVV10": {"on_each_member's_sign": {"agree": 2, "disagree": 0}, "on_each_pair's_order": {"agree": 1, "disagree": 0}, "mean_difference": 0.06, "mean_absolute_difference_as_percent_of_the_mean_size": 13.5, "mean_absolute_difference_in_changes_between_members_as_percent_of_their_mean_size": 0.0}, "rev-vdW-DF2 against r²SCAN+rVV10": {"on_each_member's_sign": {"agree": 2, "disagree": 0}, "on_each_pair's_order": {"agree": 1, "disagree": 0}, "mean_difference": 0.015, "mean_absolute_difference_as_percent_of_the_mean_size": 7.9, "mean_absolute_difference_in_changes_between_members_as_percent_of_their_mean_size": 20.0}, "ωB97M-V against r²SCAN+rVV10": {"on_each_member's_sign": {"agree": 2, "disagree": 0}, "on_each_pair's_order": {"agree": 1, "disagree": 0}, "mean_difference": 0.045, "mean_absolute_difference_as_percent_of_the_mean_size": 10.1, "mean_absolute_difference_in_changes_between_members_as_percent_of_their_mean_size": 25.7}, "CCSD(T) on a cluster against r²SCAN+rVV10": {"on_each_member's_sign": {"agree": 2, "disagree": 0}, "on_each_pair's_order": {"agree": 1, "disagree": 0}, "mean_difference": 0.1, "mean_absolute_difference_as_percent_of_the_mean_size": 22.5, "mean_absolute_difference_in_changes_between_members_as_percent_of_their_mean_size": 45.7}, "RPBE against r²SCAN+rVV10": {"on_each_member's_sign": {"agree": 2, "disagree": 0}, "on_each_pair's_order": {"agree": 1, "disagree": 0}, "mean_difference": 0.13, "mean_absolute_difference_as_percent_of_the_mean_size": 29.2, "mean_absolute_difference_in_changes_between_members_as_percent_of_their_mean_size": 28.6}}}, {"quantity": "the saddle's energy from the gas, in eV", "methods_and_checks": [{"for": ["I", "NHtBu"], "about": "Plane-wave PAW DFT on slabs in the DFT code, with no zero-point terms. A learned potential proposed the structures, r²SCAN+rVV10 converged them, and any other method is a single point on those. This sort of step missed our check against measurements. Against 4 measured apparent activation energies, of silanes with silica's OH and of water with Al–CH₃, with zero-point terms added, r²SCAN+rVV10 was off by 0.27 eV on average (31% of their mean size), and too low in 2. On the same structures the error was 0.26 eV (30%) in HSE06-D3(BJ), 0.28 eV (33%) in rev-vdW-DF2, 0.48 eV (56%) in RPBE. Of 5 differences over 0.3 eV between those cases, r²SCAN+rVV10 had the right sign in 3, and was off by 0.45 eV (55%) on average. One reference was measured in supercritical CO₂, and one is our slope through two measured rates. No barrier of a metal precursor, or on a nitride, was checked. As a rough test of energies, one molecule's ligand exchanges in r²SCAN+rVV10 released this share of a whole cycle's measured heat, which includes the film's condensation: 72% for Al₂O₃. RPBE has no dispersion term, so can put a state that dispersion binds, as it does a large adsorbed molecule, far too high. The methods' agreement is therefore also counted without it. A value “on a cluster” is a hybrid's on the slab, corrected to the named method on a cluster that is cut from it, and so isn't independent of that hybrid's."}, {"for": ["NEt₂"], "about": "Plane-wave PAW DFT on slabs in the DFT code, with no zero-point terms. A learned potential proposed the structures, r²SCAN+rVV10 converged them, and any other method is a single point on those. This sort of step missed our check against measurements. Against 4 measured apparent activation energies, of silanes with silica's OH and of water with Al–CH₃, with zero-point terms added, r²SCAN+rVV10 was off by 0.27 eV on average (31% of their mean size), and too low in 2. On the same structures the error was 0.26 eV (30%) in HSE06-D3(BJ), 0.28 eV (33%) in rev-vdW-DF2, 0.48 eV (56%) in RPBE. Of 5 differences over 0.3 eV between those cases, r²SCAN+rVV10 had the right sign in 3, and was off by 0.45 eV (55%) on average. One reference was measured in supercritical CO₂, and one is our slope through two measured rates. No barrier of a metal precursor, or on a nitride, was checked. As a rough test of energies, one molecule's ligand exchanges in r²SCAN+rVV10 released this share of a whole cycle's measured heat, which includes the film's condensation: 72% for Al₂O₃. RPBE has no dispersion term, so can put a state that dispersion binds, as it does a large adsorbed molecule, far too high. The methods' agreement is therefore also counted without it."}], "members": [{"member": "I", "note": "It lies at whichever site of one amorphous patch its own search chose, so a difference from another member can be that of their sites.", "r²SCAN+rVV10": 0.06, "CCSD(T) on a cluster": 0.3, "HSE06-D3(BJ)": 0.19, "rev-vdW-DF2": 0.16, "RPBE": 0.47, "ωB97M-V": 0.22}, {"member": "NEt₂", "note": "No path was found."}, {"member": "NHtBu", "note": "Its own record lists a doubt. It lies at whichever site of one amorphous patch its own search chose, so a difference from another member can be that of their sites.", "r²SCAN+rVV10": -0.25, "CCSD(T) on a cluster": -0.13, "HSE06-D3(BJ)": -0.16, "rev-vdW-DF2": -0.2, "RPBE": 0.21, "ωB97M-V": -0.15}], "agreement": {"margin": 0.03, "all methods but CCSD(T) on a cluster and RPBE": {"on_each_member's_sign": {"agree": 2, "disagree": 0}, "on_each_pair's_order": {"agree": 1, "disagree": 0}}, "all methods": {"on_each_member's_sign": {"agree": 1, "disagree": 1}, "on_each_pair's_order": {"agree": 1, "disagree": 0}}, "HSE06-D3(BJ) against r²SCAN+rVV10": {"on_each_member's_sign": {"agree": 2, "disagree": 0}, "on_each_pair's_order": {"agree": 1, "disagree": 0}, "mean_difference": 0.11, "mean_absolute_difference_as_percent_of_the_mean_size": 71.0, "mean_absolute_difference_in_changes_between_members_as_percent_of_their_mean_size": 12.9}, "rev-vdW-DF2 against r²SCAN+rVV10": {"on_each_member's_sign": {"agree": 2, "disagree": 0}, "on_each_pair's_order": {"agree": 1, "disagree": 0}, "mean_difference": 0.075, "mean_absolute_difference_as_percent_of_the_mean_size": 48.4, "mean_absolute_difference_in_changes_between_members_as_percent_of_their_mean_size": 16.1}, "ωB97M-V against r²SCAN+rVV10": {"on_each_member's_sign": {"agree": 2, "disagree": 0}, "on_each_pair's_order": {"agree": 1, "disagree": 0}, "mean_difference": 0.13, "mean_absolute_difference_as_percent_of_the_mean_size": 83.9, "mean_absolute_difference_in_changes_between_members_as_percent_of_their_mean_size": 19.4}, "CCSD(T) on a cluster against r²SCAN+rVV10": {"on_each_member's_sign": {"agree": 2, "disagree": 0}, "on_each_pair's_order": {"agree": 1, "disagree": 0}, "mean_difference": 0.18, "mean_absolute_difference_as_percent_of_the_mean_size": 116.1, "mean_absolute_difference_in_changes_between_members_as_percent_of_their_mean_size": 38.7}, "RPBE against r²SCAN+rVV10": {"on_each_member's_sign": {"agree": 1, "disagree": 1}, "on_each_pair's_order": {"agree": 1, "disagree": 0}, "mean_difference": 0.435, "mean_absolute_difference_as_percent_of_the_mean_size": 280.6, "mean_absolute_difference_in_changes_between_members_as_percent_of_their_mean_size": 16.1}}}, {"quantity": "the adsorption energy, in eV", "methods_and_checks": [{"for": ["I", "NHtBu"], "about": "Plane-wave PAW DFT on slabs in the DFT code, with no zero-point terms. A learned potential proposed the structures, r²SCAN+rVV10 converged them, and any other method is a single point on those. This sort of step missed our check against measurements. Against 4 measured apparent activation energies, of silanes with silica's OH and of water with Al–CH₃, with zero-point terms added, r²SCAN+rVV10 was off by 0.27 eV on average (31% of their mean size), and too low in 2. On the same structures the error was 0.26 eV (30%) in HSE06-D3(BJ), 0.28 eV (33%) in rev-vdW-DF2, 0.48 eV (56%) in RPBE. Of 5 differences over 0.3 eV between those cases, r²SCAN+rVV10 had the right sign in 3, and was off by 0.45 eV (55%) on average. One reference was measured in supercritical CO₂, and one is our slope through two measured rates. No barrier of a metal precursor, or on a nitride, was checked. As a rough test of energies, one molecule's ligand exchanges in r²SCAN+rVV10 released this share of a whole cycle's measured heat, which includes the film's condensation: 72% for Al₂O₃. RPBE has no dispersion term, so can put a state that dispersion binds, as it does a large adsorbed molecule, far too high. The methods' agreement is therefore also counted without it. A value “on a cluster” is a hybrid's on the slab, corrected to the named method on a cluster that is cut from it, and so isn't independent of that hybrid's."}, {"for": ["NEt₂"], "about": "Plane-wave PAW DFT on slabs in the DFT code, with no zero-point terms. A learned potential proposed the structures, r²SCAN+rVV10 converged them, and any other method is a single point on those. This sort of step missed our check against measurements. Against 4 measured apparent activation energies, of silanes with silica's OH and of water with Al–CH₃, with zero-point terms added, r²SCAN+rVV10 was off by 0.27 eV on average (31% of their mean size), and too low in 2. On the same structures the error was 0.26 eV (30%) in HSE06-D3(BJ), 0.28 eV (33%) in rev-vdW-DF2, 0.48 eV (56%) in RPBE. Of 5 differences over 0.3 eV between those cases, r²SCAN+rVV10 had the right sign in 3, and was off by 0.45 eV (55%) on average. One reference was measured in supercritical CO₂, and one is our slope through two measured rates. No barrier of a metal precursor, or on a nitride, was checked. As a rough test of energies, one molecule's ligand exchanges in r²SCAN+rVV10 released this share of a whole cycle's measured heat, which includes the film's condensation: 72% for Al₂O₃. RPBE has no dispersion term, so can put a state that dispersion binds, as it does a large adsorbed molecule, far too high. The methods' agreement is therefore also counted without it."}], "members": [{"member": "I", "note": "It lies at whichever site of one amorphous patch its own search chose, so a difference from another member can be that of their sites.", "r²SCAN+rVV10": -0.55, "CCSD(T) on a cluster": -0.5, "HSE06-D3(BJ)": -0.49, "rev-vdW-DF2": -0.51, "RPBE": -0.23, "ωB97M-V": -0.49}, {"member": "NEt₂", "note": "It lies at whichever site of one amorphous patch its own search chose, so a difference from another member can be that of their sites.", "r²SCAN+rVV10": -0.44, "HSE06-D3(BJ)": -0.4, "rev-vdW-DF2": -0.39, "RPBE": -0.13, "ωB97M-V": -0.37}, {"member": "NHtBu", "note": "Its own record lists a doubt. It lies at whichever site of one amorphous patch its own search chose, so a difference from another member can be that of their sites.", "r²SCAN+rVV10": -0.5, "CCSD(T) on a cluster": -0.42, "HSE06-D3(BJ)": -0.47, "rev-vdW-DF2": -0.45, "RPBE": -0.14, "ωB97M-V": -0.43}], "agreement": {"margin": 0.03, "all methods but CCSD(T) on a cluster and RPBE": {"on_each_member's_sign": {"agree": 3, "disagree": 0}, "on_each_pair's_order": {"agree": 2, "disagree": 0, "too_close_to_tell": 1}}, "all methods": {"on_each_member's_sign": {"agree": 3, "disagree": 0}, "on_each_pair's_order": {"agree": 1, "disagree": 0, "too_close_to_tell": 2}}, "HSE06-D3(BJ) against r²SCAN+rVV10": {"on_each_member's_sign": {"agree": 3, "disagree": 0}, "on_each_pair's_order": {"agree": 2, "disagree": 0, "too_close_to_tell": 1}, "mean_difference": 0.0433, "mean_absolute_difference_as_percent_of_the_mean_size": 8.7, "mean_absolute_difference_in_changes_between_members_as_percent_of_their_mean_size": 27.3}, "rev-vdW-DF2 against r²SCAN+rVV10": {"on_each_member's_sign": {"agree": 3, "disagree": 0}, "on_each_pair's_order": {"agree": 3, "disagree": 0}, "mean_difference": 0.0467, "mean_absolute_difference_as_percent_of_the_mean_size": 9.4, "mean_absolute_difference_in_changes_between_members_as_percent_of_their_mean_size": 9.1}, "ωB97M-V against r²SCAN+rVV10": {"on_each_member's_sign": {"agree": 3, "disagree": 0}, "on_each_pair's_order": {"agree": 3, "disagree": 0}, "mean_difference": 0.0667, "mean_absolute_difference_as_percent_of_the_mean_size": 13.4, "mean_absolute_difference_in_changes_between_members_as_percent_of_their_mean_size": 9.1}, "RPBE against r²SCAN+rVV10": {"on_each_member's_sign": {"agree": 3, "disagree": 0}, "on_each_pair's_order": {"agree": 2, "disagree": 0, "too_close_to_tell": 1}, "mean_difference": 0.33, "mean_absolute_difference_as_percent_of_the_mean_size": 66.4, "mean_absolute_difference_in_changes_between_members_as_percent_of_their_mean_size": 45.5}, "CCSD(T) on a cluster against r²SCAN+rVV10": {"on_each_member's_sign": {"agree": 2, "disagree": 0}, "on_each_pair's_order": {"agree": 1, "disagree": 0}, "mean_difference": 0.065, "mean_absolute_difference_as_percent_of_the_mean_size": 12.4, "mean_absolute_difference_in_changes_between_members_as_percent_of_their_mean_size": 60.0}}}, {"quantity": "the reaction energy, in eV", "methods_and_checks": [{"for": ["I", "NHtBu"], "about": "Plane-wave PAW DFT on slabs in the DFT code, with no zero-point terms. A learned potential proposed the structures, r²SCAN+rVV10 converged them, and any other method is a single point on those. This sort of step missed our check against measurements. Against 4 measured apparent activation energies, of silanes with silica's OH and of water with Al–CH₃, with zero-point terms added, r²SCAN+rVV10 was off by 0.27 eV on average (31% of their mean size), and too low in 2. On the same structures the error was 0.26 eV (30%) in HSE06-D3(BJ), 0.28 eV (33%) in rev-vdW-DF2, 0.48 eV (56%) in RPBE. Of 5 differences over 0.3 eV between those cases, r²SCAN+rVV10 had the right sign in 3, and was off by 0.45 eV (55%) on average. One reference was measured in supercritical CO₂, and one is our slope through two measured rates. No barrier of a metal precursor, or on a nitride, was checked. As a rough test of energies, one molecule's ligand exchanges in r²SCAN+rVV10 released this share of a whole cycle's measured heat, which includes the film's condensation: 72% for Al₂O₃. RPBE has no dispersion term, so can put a state that dispersion binds, as it does a large adsorbed molecule, far too high. The methods' agreement is therefore also counted without it. A value “on a cluster” is a hybrid's on the slab, corrected to the named method on a cluster that is cut from it, and so isn't independent of that hybrid's."}, {"for": ["NEt₂"], "about": "Plane-wave PAW DFT on slabs in the DFT code, with no zero-point terms. A learned potential proposed the structures, r²SCAN+rVV10 converged them, and any other method is a single point on those. This sort of step missed our check against measurements. Against 4 measured apparent activation energies, of silanes with silica's OH and of water with Al–CH₃, with zero-point terms added, r²SCAN+rVV10 was off by 0.27 eV on average (31% of their mean size), and too low in 2. On the same structures the error was 0.26 eV (30%) in HSE06-D3(BJ), 0.28 eV (33%) in rev-vdW-DF2, 0.48 eV (56%) in RPBE. Of 5 differences over 0.3 eV between those cases, r²SCAN+rVV10 had the right sign in 3, and was off by 0.45 eV (55%) on average. One reference was measured in supercritical CO₂, and one is our slope through two measured rates. No barrier of a metal precursor, or on a nitride, was checked. As a rough test of energies, one molecule's ligand exchanges in r²SCAN+rVV10 released this share of a whole cycle's measured heat, which includes the film's condensation: 72% for Al₂O₃. RPBE has no dispersion term, so can put a state that dispersion binds, as it does a large adsorbed molecule, far too high. The methods' agreement is therefore also counted without it."}], "members": [{"member": "I", "note": "It lies at whichever site of one amorphous patch its own search chose, so a difference from another member can be that of their sites.", "r²SCAN+rVV10": -0.3, "CCSD(T) on a cluster": -0.29, "HSE06-D3(BJ)": -0.08, "rev-vdW-DF2": -0.28, "RPBE": -0.34, "ωB97M-V": -0.26}, {"member": "NEt₂", "note": "It lies at whichever site of one amorphous patch its own search chose, so a difference from another member can be that of their sites.", "r²SCAN+rVV10": -0.27, "HSE06-D3(BJ)": -0.22, "rev-vdW-DF2": -0.23, "RPBE": -0.82, "ωB97M-V": -0.25}, {"member": "NHtBu", "note": "Its own record lists a doubt. It lies at whichever site of one amorphous patch its own search chose, so a difference from another member can be that of their sites.", "r²SCAN+rVV10": -0.23, "CCSD(T) on a cluster": -0.21, "HSE06-D3(BJ)": -0.14, "rev-vdW-DF2": -0.2, "RPBE": -0.59, "ωB97M-V": -0.2}], "agreement": {"margin": 0.03, "all methods but CCSD(T) on a cluster and RPBE": {"on_each_member's_sign": {"agree": 3, "disagree": 0}, "on_each_pair's_order": {"agree": 0, "disagree": 2, "too_close_to_tell": 1}}, "all methods": {"on_each_member's_sign": {"agree": 3, "disagree": 0}, "on_each_pair's_order": {"agree": 0, "disagree": 2, "too_close_to_tell": 1}}, "HSE06-D3(BJ) against r²SCAN+rVV10": {"on_each_member's_sign": {"agree": 3, "disagree": 0}, "on_each_pair's_order": {"agree": 1, "disagree": 1, "too_close_to_tell": 1}, "mean_difference": 0.12, "mean_absolute_difference_as_percent_of_the_mean_size": 45.0, "mean_absolute_difference_in_changes_between_members_as_percent_of_their_mean_size": 242.9}, "rev-vdW-DF2 against r²SCAN+rVV10": {"on_each_member's_sign": {"agree": 3, "disagree": 0}, "on_each_pair's_order": {"agree": 1, "disagree": 0, "too_close_to_tell": 2}, "mean_difference": 0.03, "mean_absolute_difference_as_percent_of_the_mean_size": 11.2, "mean_absolute_difference_in_changes_between_members_as_percent_of_their_mean_size": 28.6}, "ωB97M-V against r²SCAN+rVV10": {"on_each_member's_sign": {"agree": 3, "disagree": 0}, "on_each_pair's_order": {"agree": 2, "disagree": 0, "too_close_to_tell": 1}, "mean_difference": 0.03, "mean_absolute_difference_as_percent_of_the_mean_size": 11.2, "mean_absolute_difference_in_changes_between_members_as_percent_of_their_mean_size": 28.6}, "RPBE against r²SCAN+rVV10": {"on_each_member's_sign": {"agree": 3, "disagree": 0}, "on_each_pair's_order": {"agree": 1, "disagree": 1, "too_close_to_tell": 1}, "mean_difference": -0.317, "mean_absolute_difference_as_percent_of_the_mean_size": 118.7, "mean_absolute_difference_in_changes_between_members_as_percent_of_their_mean_size": 728.6}, "CCSD(T) on a cluster against r²SCAN+rVV10": {"on_each_member's_sign": {"agree": 2, "disagree": 0}, "on_each_pair's_order": {"agree": 1, "disagree": 0}, "mean_difference": 0.015, "mean_absolute_difference_as_percent_of_the_mean_size": 5.7, "mean_absolute_difference_in_changes_between_members_as_percent_of_their_mean_size": 14.3}}}]}